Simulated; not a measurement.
{"formula": "Bi2S3", "space_group": "Pnma", "property": "the optical frequencies, with the atoms that move in each", "method": {"name": "lattice dynamics at Γ, starting from the crystal as relaxed in PBE+D3", "program": "our DFT code", "run_in": "PBE+D3", "as_run": ["Our DFT code calculated the vibrations at Γ by perturbation theory in PBE+D3, for the relaxed crystal."], "in_general": "The harmonic frequencies at the zone centre of the primitive cell are calculated in the ground state's own method and magnetic order, for a metal or an insulator. They leave out the longitudinal shift, anharmonicity and the rest of the zone, so they can't show that a crystal is stable. Against 15 or more crystals' measurements, r²SCAN's and HSE06's highest frequency was typically 2 or 3% off, more if soft. Our DFT code gives the force constants, or VASP the forces on displaced atoms, from which our own scripts take them. The scripts impose the crystal's symmetry and the acoustic sum rule, and find the modes."}, "notes": ["Our DFT code calculated the vibrations at Γ by perturbation theory in PBE+D3, for the relaxed crystal."], "values": {"lowest_optical_vibration_at_Γ_in_cm⁻¹": 24, "highest_vibration_at_Γ_without_the_longitudinal_shift_in_cm⁻¹": 291}, "structure": {"cell": {"a": 11.134, "b": 3.98, "c": 10.966}, "sites": [["Bi", "4c", 0.0053, 0.25, 0.1751], ["Bi", "4c", 0.3334, 0.25, 0.9684], ["S", "4c", 0.0505, 0.25, 0.6295], ["S", "4c", 0.2184, 0.25, 0.3044], ["S", "4c", 0.3776, 0.25, 0.5576]], "relaxed_in": "PBE+D3", "starting_structure": "a measured one from the Crystallography Open Database"}, "notes_on_the_results": {"notes": ["Optical vibrations at Γ in cm⁻¹, each with the element that has the largest share of its kinetic energy: 24 (86% Bi), 29 (92% Bi), 33 (94% Bi), 35 (97% Bi), 39 (97% Bi), 41 (96% Bi), 46 (92% Bi), 48 (95% Bi), 49 (94% Bi), 53 (95% Bi), 54 (94% Bi), 54 (96% Bi), 64 (81% Bi), 65 (88% Bi), 71 (92% Bi), 81 (86% Bi), 84 (85% Bi), 86 (92% Bi), 90 (92% Bi), 99 (92% Bi), 107 (90% Bi), 114 (81% S), 120 (76% S), 129 (86% S), 142 (90% S), 171 (98% S), 178 (80% S), 182 (98% S), 183 (96% S), 185 (90% S), 187 (93% S), 193 (94% S), 194 (96% S), 195 (97% S), 198 (95% S), 200 (96% S), 202 (95% S), 210 (96% S), 210 (91% S), 210 (97% S), 211 (99% S), 213 (99% S), 224 (99% S), 226 (99% S), 231 (97% S), 234 (96% S), 238 (94% S), 238 (93% S), 250 (97% S), 252 (96% S), 260 (92% S), 261 (95% S), 269 (89% S), 271 (96% S), 276 (94% S), 278 (95% S), 291 (93% S). In a polar crystal these are the transverse frequencies.", "Each element's frequency in cm⁻¹, if one of its atoms moved in every primitive cell, all in step, with the other atoms held, as a root mean square over sites and directions: Bi 84 and S 211. That leaves out the forces between an atom and its own copies, the nearest 4.0 Å away, so an atom that moved alone could be far faster. The root mean square of all the frequencies at Γ, with the three acoustic ones as zero, is 172 cm⁻¹."]}, "run_times": {"this_calculation": ["Our DFT code, PBE+D3 DFPT Γ-point phonons with their ground state, 2 runs (20 atoms): 15 min (48 k-points) and 19 min (216 k-points) on 16 vCPUs (Intel Xeon)."]}}